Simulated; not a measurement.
{"formula": "Ba2Pd6AuGe", "space_group": "C2/m", "property": "relaxed structure and formation energy", "method": {"name": "r²SCAN", "program": "dft", "known_error": "On alloys and other crystals with few anions or none in our tests, it missed measured formation enthalpies by 0.05 eV per atom and volumes by 1.5% on average. Its competing phases and elements may have used any of our builds. Put on one zero, their energies agreed within 0.13 meV per atom in nine of ten, but about one magnetic run in fifty ended in another state."}, "notes": ["A learned potential took the relaxation's first steps, and DFT finished it. No distortion of lower symmetry was looked for, except any that an order of spins or orbitals brings, so the crystal may be unstable against one.", "The values with spin–orbit coupling rest on a further run, with no atom moved. All the others leave it out.", "The hull is built from a list of measured and predicted phases of these elements, in the same method. Most of those were relaxed by a learned potential and then loosely by DFT, which in a few left the potential's cell as it was.", "In our tests the cohesive energies of 22 transition metals missed by 0.4 eV per atom on average, and a compound carries its elements' errors in proportion.", "The states at the Fermi level are averaged over about 0.1 eV.", "A label such as Pd1 counts that element's sites, in the structure's order.", "The formation energy is relative to bcc Ba, fcc Pd (ferromagnetic in r²SCAN, unlike the real metal; the moments lower that metal by about 10 meV per Pd atom), fcc Au and diamond Ge.", "Our list of phases has no other structure of this formula, so none was compared."], "structure": {"cell": {"a": 12.164, "b": 5.55, "c": 8.686, "beta": 130.93}, "sites": [["Ba", "4i", 0.2649, 0, 0.8074], ["Pd", "4i", 0.2519, 0, 0.4012], ["Pd", "8j", 0.0144, 0.2461, 0.284], ["Au", "2a", 0, 0, 0], ["Ge", "2d", 0, 0.5, 0.5]], "relaxed_in": "r²SCAN", "before_relaxation": {"source": "a calculated one from the Alexandria database", "space_group": "C2/m", "cell": {"a": 12.27, "b": 5.625, "c": 8.756, "beta": 130.74}, "sites": [["Ba", "4i", 0.266, 0, 0.8072], ["Pd", "4i", 0.2519, 0, 0.4019], ["Pd", "8j", 0.0147, 0.2459, 0.2848], ["Au", "2a", 0, 0, 0], ["Ge", "2d", 0, 0.5, 0.5]]}}, "values": {"formation_energy_eV_per_atom": -0.581, "energy_above_hull_meV_per_atom": 28, "cohesive_energy_eV_per_atom": 4.18, "band_gap_eV": 0.0, "states_at_fermi_level_per_eV_per_atom": 0.33, "unenhanced_sommerfeld_coefficient_mJ_per_K2_per_mol_of_atoms": 0.77, "density_g_per_cm3": 8.87, "volume_Å3_per_atom": 22.15, "magnetic_order": "none", "formation_energy_with_spin_orbit_eV_per_atom": -0.579, "band_gap_with_spin_orbit_eV": 0.0, "states_at_fermi_level_with_spin_orbit_per_eV_per_atom": 0.33, "dimensions_of_bonding": 3, "is_polar": false, "nearest_neighbours_Å": {"Pd–Ge": 2.44, "Pd–Au": 2.72, "Ba–Pd": 3.24}, "neighbours": {"Ba": "11 Pd at 3.24 to 3.70 Å and 2 Au at 3.52 Å", "Pd1": "1 Ge at 2.54 Å, 6 Pd (2 at 2.71, 2 at 2.72 and 2 at 3.28 Å), 1 Au at 2.75 Å and 3 Ba (2 at 3.25 and 1 at 3.43 Å)", "Pd2": "1 Ge at 2.44 Å, 4 Pd at 2.71 to 2.82 Å, 1 Au at 2.72 Å and 4 Ba at 3.24 to 3.70 Å", "Au": "6 Pd (4 at 2.72 and 2 at 2.75 Å) and 4 Ba at 3.52 Å", "Ge": "6 Pd (4 at 2.44 and 2 at 2.54 Å)"}, "shortest_distances_of_other_pairs_Å": {"Ba–Ge": 3.73}, "lowest_mixture_of_other_formulas": [{"formula": "Ba3Pd7Au2", "space_group": "R-3m", "share_of_atoms": 0.457, "formation_energy_eV_per_atom": -0.599, "structure_is_from": "Alexandria"}, {"formula": "BaPd3Ge", "space_group": "I4_1md", "share_of_atoms": 0.309, "formation_energy_eV_per_atom": -0.681, "structure_is_by_analogy": true}, {"formula": "Pd21Ge8", "space_group": "I4_1/a", "share_of_atoms": 0.138, "formation_energy_eV_per_atom": -0.468, "structure_is_from": "the Materials Project"}, {"formula": "BaPd2Au", "space_group": "R-3m", "share_of_atoms": 0.095, "formation_energy_eV_per_atom": -0.626, "structure_is_by_analogy": true}], "energy_above_that_mixture_meV_per_atom": 28}, "notes_on_the_results": {"notes": ["No lower state came from starting with parallel spins."]}, "run_times": {"relaxation_and_ground_state": ["The learned potential PET-MAD, first guess at the structure, which DFT may not use (10 atoms): 8 s on 4 vCPUs (AMD EPYC).", "r²SCAN single point, 2 runs (10 atoms): 16 s (160 k-points, light settings) and 17 s (45 k-points, spin-polarised) on 4 vCPUs (AMD EPYC).", "r²SCAN single point, 3 runs (10 atoms): from 11 s (160 k-points, spin-polarised, light settings) to 17 s (384 k-points) on 16 vCPUs (AMD EPYC), summing to 41 s.", "r²SCAN relaxation (10 atoms, 180 k-points, 5 steps): 14 s on 16 vCPUs (AMD EPYC).", "r²SCAN single point with band energies (10 atoms, 240 k-points, bands at 300 k-points): 33 s on 16 vCPUs (AMD EPYC).", "r²SCAN single point with density of states (10 atoms, 108 k-points, 864-point k-mesh for the density of states): 17 s on 16 vCPUs (AMD EPYC).", "r²SCAN+SOC single point with density of states (10 atoms, 108 k-points, 864-point k-mesh for the density of states): 63 s on 16 vCPUs (AMD EPYC).", "Together these used 48 vCPU-minutes."]}}